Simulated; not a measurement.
{"step": "(CH3)2NNH2* → N(CH3)2* + NH2*", "covered_by": "C2H5*, 5 in the cell, or 4.9 a nm²", "face": "Ru(0001)", "about": "Part of a network of reactions for the thermal atomic layer deposition of Ru on itself. The slab was cut from the crystal at rev-vdW-DF2's lattice (a = 2.711, c = 4.276 Å), and is 6.4 Å thick, with its lowest 50% of atoms held. In rev-vdW-DF2's tests of this slab with Cl, CO and an adatom, a finer k-mesh than the energies' moved an energy of adsorption by up to 0.01 eV (0.5%), a wider cell (where the site was the same) by 0.01 eV (0.6%), and more held layers by 0.07 eV (3.3%), where the percentages are of those energies' mean size.", "method": "Plane-wave PAW DFT in our DFT code. rev-vdW-DF2 made the structures and vibrations, from starts that learned potentials proposed, and r²SCAN+rVV10, optB88-vdW and RPBE are single points on those structures. optB88-vdW is close kin to rev-vdW-DF2, so their agreement shows little. RPBE has no dispersion, so it binds large fragments too weakly, to the slab and to each other. A star marks what is adsorbed. Energies are electronic, with no zero-point energy unless they say so. PET-MAD ran with D3 dispersion. The slab is Ru64, with its lowest 32 atoms held, in a cell of 1.02 nm² by 25 Å, with a dipole correction. Its k-mesh is 2×2 shifted for structures and 3×3 shifted for energies, which are extrapolated from a Gaussian smearing of 0.2 eV. Each energy had a search for lower electronic states. rev-vdW-DF2's also tested for a magnet, and the other methods have spin only where it found one. In a bond or a structure the slab's atoms are marked (s) and the layer's (l), and z is from the slab's highest atom under the layer alone. Atoms count as bonded within 1.22 times the sum of their covalent radii plus 0.1 Å, and hollows of different stacking aren't told apart. Wavenumbers are with the slab held still, so by the reduced mass the stretch of a bond to one of its atoms is too low, by up to about half where that atom is much the lighter. The layer is held still too, so the stretch of a heavy atom's bond to one of its light atoms can be several times too low. The layer's copies are spectators, and whatever the equation names is added to them. Every structure has that same count, which stay whole on the slab but are arranged anew, and its energy is taken against the layer alone, as its own search arranged it, which needn't be the lowest way. What is added can squeeze the spectators into the rest of a small cell, which can cost more than on a wide face at this coverage. Only a metal atom that is added, bare or in a complex, may bond to spectators, and not if one of its ligands is their like. Any other bond to one counts as another species, and so as another step. Whether such a layer would form, or last at a process's temperature, isn't tested here. Each reactant and product is at its lowest found, in a cell of its own with the whole layer.", "the_layer_alone_in_rev-vdW-DF2": {"copies_by_their_bonds": {"C to 3 Ru; H to 1 Ru": 2, "C to 2 Ru": 1, "C to 3 Ru; H to 1 Ru (×2)": 1, "C to 1 Ru": 1}}, "search": "The learned potential PET-MAD began 18 scans and 40 guesses with the bonds half made, tried tops in 64 further arrangements of the spectators, and refined the lowest. DFT tried 3 of its lowest paths, and a lower one may exist. Moves between sites, of the spectators too, are taken to be faster than the step.", "known_errors": ["Against 15 barriers of small molecules on Ru, Rh, Ir and NiAl, derived from measurements (three are those of functionals that match molecular beams, one of them RPBE), the mean absolute error was 0.41 eV (46% of the mean size) in rev-vdW-DF2, 0.50 (55%) in r²SCAN+rVV10, 0.35 (39%) in optB88-vdW and 0.16 (18%) in RPBE. On average rev-vdW-DF2 put the 7 from the gas 0.56 eV (77%) too low, the 5 splittings on the surface 0.29 eV (31%) too low and the 3 recombinations 0.28 eV (22%) too high. In rev-vdW-DF2, 29 differences between them of over 0.2 eV (0.87 on average) were 58% off, and 86% had the right sign. So rev-vdW-DF2 missed our pass mark (0.2 eV and 25%, with differences under 50% off and 85% right in sign). RPBE met it. Trends between faces are barely tested. No measured case had a halogen, a precursor or a large ligand, or was on Mo or a silicide.", "That check is of clean faces. Among spectators only two values were checked, water's binding among O on Ru and CO's barrier to burning among O on Rh (with 0.44 of a layer, against the measured 0.5), and the mean absolute error was 0.18 eV (20% of the mean size) in rev-vdW-DF2, 0.33 (37%) in r²SCAN+rVV10, 0.18 (21%) in optB88-vdW and 0.27 (30%) in RPBE. These are too few for a pass.", "A lower arrangement may exist. A fragment that is no step's reactant has seldom had such a start.", "Of 161 random states and tops on covered faces, a search twice as long from another seed found one lower by over 0.1 eV for 29 (18%), by 1.12 eV at most, and only a higher one for 25. It found one for 1 of the 2 that had none.", "In 14 random cases with no spin in the narrower cells, VASP's r²SCAN+rVV10 gave the saddles' heights over their two ends within 0.008 eV of this program's on average (1.0% of their mean size), and 0.04 eV at worst."], "outcome": "The top is a saddle that was converged on DFT's forces, with a negative curvature along its mode. DFT relaxations from its two sides gave the structures before and after it. Those could stop at 0.05 eV/Å, so either may be a shelf and no true minimum.", "top_above_the_reactants_eV": {"covered": {"rev-vdW-DF2": 0.73, "r²SCAN+rVV10": 0.84, "optB88-vdW": 0.6, "RPBE": 1.12, "range": "0.52 eV, 63% of their mean size (0.24 eV without RPBE)"}, "clean": {"rev-vdW-DF2": 0.34, "r²SCAN+rVV10": 0.44, "optB88-vdW": 0.3, "RPBE": 0.34}}, "top_above_the_free_molecule_eV": {"covered": {"rev-vdW-DF2": -0.18, "r²SCAN+rVV10": -0.25, "optB88-vdW": -0.4, "RPBE": 1.61, "range": "2.01 eV, 330% of their mean size (0.22 eV without RPBE)", "signs": "differ, but only by RPBE's"}, "clean": {"rev-vdW-DF2": -1.47, "r²SCAN+rVV10": -1.63, "optB88-vdW": -1.51, "RPBE": -0.15}}, "rise_of_the_top_from_the_clean_face_eV": {"rev-vdW-DF2": 1.29, "r²SCAN+rVV10": 1.37, "optB88-vdW": 1.1, "RPBE": 1.76, "range": "0.66 eV, 48% of their mean size (0.27 eV without RPBE)", "signs": "agree"}, "rates": {"about": "By transition-state theory, at kT/h over the highest in free energy of the top and the two sides, with no tunnelling, diffusion or count of equivalent paths. Where two fragments meet, a constant is per site, and is to be multiplied by both coverages. The adsorbate's atoms vibrate harmonically on a rigid slab, with imaginary modes and those under 50 cm⁻¹ raised to that, which understates the entropy of what is loosely bound. They leave out the layer's own vibrations and the entropy of its arrangements. The products apart have no energy here, so no rise to them is counted.", "°C": [200, 300, 400], "forward": {"rev-vdW-DF2_zero_point_change_to_the_top_eV": -0.07, "rev-vdW-DF2_prefactor_over_the_top_at_300_°C_per_s": "9.0e+11", "log10_rate_constant_per_s": {"rev-vdW-DF2": [4.9, 6.2, 7.1], "r²SCAN+rVV10": [3.8, 5.2, 6.3], "optB88-vdW": [6.3, 7.3, 8.0], "RPBE": [0.7, 2.7, 4.1], "range": [5.6, 4.6, 3.9], "range_without_RPBE": [2.5, 2.1, 1.7]}}, "from_the_gas": {"about": "Of an ideal gas that is trapped at every collision, and then either leaves or takes this step, on 15 sites a nm². It assumes a free way to where the path begins, which may be a ready hole in the layer, so the real chance may be orders of magnitude lower.", "collisions_per_site_and_s_at_10_Pa": [10000.0, 9500.0, 8700.0], "log10_chance_per_collision_if_the_way_in_is_free": {"rev-vdW-DF2": [-3.7, -3.9, -4.0], "r²SCAN+rVV10": [-2.8, -3.2, -3.5], "optB88-vdW": [-1.3, -1.9, -2.3], "RPBE": [-22.7, -19.6, -17.4], "range": [21.4, 17.7, 15.1], "range_without_RPBE": [2.4, 2.0, 1.7]}}}, "in_rev-vdW-DF2": {"apart": {"(CH3)2NNH2*": "N to 1 Ru"}, "along_the_path": {"before": {"eV_against_the_top_on_the_structures_mesh": -0.44, "parting_N5–N10_Å": 1.48, "bonded": "N to 1 Ru (×2)"}, "top": {"eV_against_the_top_on_the_structures_mesh": 0.0, "parting_N5–N10_Å": 1.95, "bonded": "N to 1 Ru (×2)"}, "after": {"eV_against_the_top_on_the_structures_mesh": -1.17, "parting_N5–N10_Å": 2.8, "bonded": "N to 1 Ru; N to 2 Ru"}}, "at_the_top": {"bonds_to_the_slab_Å": {"N5–Ru(s)": [2.13], "N10–Ru(s)": [1.99]}, "own_bonds_Å": {"C1–N5": 1.46, "N5–C6": 1.46}, "bader_charge_e": -0.17, "bader_charges_e": {"C1": 0.31, "N5": -0.78, "C6": 0.31, "N10": -0.82}, "work_function_eV": {"the_layer_alone": 3.69, "with_it": 3.4}, "wavenumbers_cm-1": "326i 118 159 186 200 220 286 316 341 373 483 510 595 784 866 877 995 1046 1087 1141 1172 1362 1380 1384 1410 1414 1432 1450 2826 2868 2898 2941 2984 2991 3267 3409", "to_the_nearest_spectators_Å": ["H11–H(l) 1.72", "H9–H(l) 1.95", "H9–H(l) 2.15"], "structure_Å": "C1 0.00 0.00 3.01; H2 -0.95 -0.21 2.49; H3 -0.20 0.51 3.97; H4 0.49 -0.96 3.22; N5 0.85 0.83 2.16; C6 1.96 1.39 2.91; H7 2.44 2.20 2.32; H8 1.62 1.78 3.89; H9 2.74 0.63 3.09; N10 -0.29 2.40 1.96; H11 0.19 3.03 2.61; H12 -1.14 2.03 2.39; Ru(s) 1.07 0.48 0.06; Ru(s) -0.28 2.77 0.00; H(l) -0.06 4.72 2.36; H(l) 2.68 -1.31 3.21; H(l) 4.71 -0.15 2.76"}}, "notes": ["In RPBE the reactant lies above the free molecule at this structure, so barriers and rates from that state mean little there."], "doubts": ["The barrier to getting through the layer from the gas has no estimate here, and may be what limits this step."], "run_times": ["a search for a fragment's layers with the learned potential PET-MAD (141 atoms): 2,943 s on 16 vCPUs (AMD EPYC).", "anneals by molecular dynamics, and relaxations with a learned potential, and not DFT (99 atoms): 108 s on one shared H100.", "relaxations with a learned potential, and not DFT (99 atoms): 2 s on one shared H100.", "rev-vdW-DF2 relaxation of a slab in our DFT code, 5 runs (99 atoms): 84 to 169 s each on 16 vCPUs (AMD EPYC).", "rev-vdW-DF2 single point on a slab in our DFT code, with a search for lower electronic states, 3 runs (99 to 111 atoms): 53 to 301 s each on 16 vCPUs (AMD EPYC, Intel Xeon).", "a search for a fragment's poses with the learned potential PET-MAD (76 atoms): 376 s on 16 vCPUs (AMD EPYC).", "a search for a step's saddles with the learned potential PET-MAD, 2 runs (76 to 111 atoms): 969 to 2,613 s each on 16 vCPUs (AMD EPYC).", "a search for a fragment's poses among spectators with the learned potential PET-MAD (111 atoms): 667 s on 16 vCPUs (AMD EPYC).", "rev-vdW-DF2 search for a saddle and its ends in our DFT code, with the learned potential PET-MAD choosing the steps (111 atoms): 985 s on 16 vCPUs (AMD EPYC).", "r²SCAN+rVV10 single point on a slab in our DFT code, with a search for lower electronic states, 2 runs (99 to 111 atoms): 129 to 192 s each on 16 vCPUs (AMD EPYC).", "optB88-vdW single point on a slab in our DFT code, with a search for lower electronic states, 2 runs (99 to 111 atoms): 46 to 212 s each on 16 vCPUs (AMD EPYC, Intel Xeon).", "RPBE single point on a slab in our DFT code, with a search for lower electronic states, 2 runs (99 to 111 atoms): 39 to 75 s each on 16 vCPUs (AMD EPYC, Intel Xeon).", "rev-vdW-DF2 force constants of an adsorbate by finite differences in our DFT code, 2 runs (111 atoms): 747 to 817 s each on 16 vCPUs (AMD EPYC, Intel Xeon)."]}